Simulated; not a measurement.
{"formula": "CuMnBr4", "space_group": "P2", "property": "relaxed structure and formation energy", "method": {"name": "r²SCAN+U+rVV10 (U = 1.7 eV on Mn)", "program": "dft", "known_error": "On oxides and halides with a U in our tests, it missed measured formation enthalpies by 0.03 eV per atom and volumes by 2% on average. Its competing phases and elements may have used any of our builds. Put on one zero, their energies agreed within 0.13 meV per atom in nine of ten, but about one magnetic run in fifty ended in another state."}, "notes": ["A learned potential took the relaxation's first steps, and DFT finished it. No distortion of lower symmetry was looked for, except any that an order of spins or orbitals brings, so the crystal may be unstable against one.", "The hull is built from a list of measured and predicted phases of these elements, in the same method. Most of those were relaxed by a learned potential and then loosely by DFT, which in a few left the potential's cell as it was.", "The energies of the metals with a U, and of O₂, F₂ and Cl₂, each have a shift that is fitted to measured formation enthalpies.", "A label such as Cu1 counts that element's sites, in the structure's order.", "The formation energy is relative to fcc Cu, Mn's fitted energy and solid Br₂.", "Our list of phases has no other structure of this formula, so none was compared.", "r²SCAN binds monovalent Cu in halides too weakly against divalent Cu and the metal, by 0.3 to 0.5 eV for each Cu atom in our tests against measurement. So it makes the real CuCl, CuBr and CuI unstable, and halides with less Cu too stable.", "r²SCAN+U+rVV10 can choose the wrong magnetic order, or give one to a crystal that really has none."], "caution": "Some of these results are doubtful; see the notes after them.", "structure": {"cell": {"a": 6.39, "b": 7.675, "c": 6.495, "beta": 107.2}, "sites": [["Cu", "1a", 0, 0, 0], ["Cu", "1c", 0.5, 0.2555, 0], ["Mn", "1a", 0, 0.5053, 0], ["Mn", "1b", 0, 0.7501, 0.5], ["Br", "2e", 0.2282, 0.0042, 0.7634], ["Br", "2e", 0.2462, 0.5006, 0.7438], ["Br", "2e", 0.2471, 0.7565, 0.2495], ["Br", "2e", 0.268, 0.2505, 0.226]], "relaxed_in": "r²SCAN+U+rVV10 (U = 1.7 eV on Mn)", "before_relaxation": {"source": "a calculated one from the Alexandria database", "space_group": "P222", "cell": {"a": 6.177, "b": 6.182, "c": 11.04}, "sites": [["Cu", "1a", 0, 0, 0], ["Cu", "1g", 0, 0.5, 0.5], ["Mn", "1b", 0.5, 0, 0], ["Mn", "1d", 0, 0, 0.5], ["Br", "4u", 0.232, 0.2502, 0.3892], ["Br", "4u", 0.2506, 0.2331, 0.89]]}}, "values": {"formation_energy_eV_per_atom": -0.788, "energy_above_hull_meV_per_atom": 52, "band_gap_eV": 0.0, "states_at_fermi_level_per_eV_per_atom": 0.11, "unenhanced_sommerfeld_coefficient_mJ_per_K2_per_mol_of_atoms": 0.26, "density_g_per_cm3": 4.78, "volume_Å3_per_atom": 25.36, "magnetic_order": "ferrimagnetic", "kind_of_order_is_decided_in_this_method": false, "net_moment_μB_per_formula_unit": 4.0, "dimensions_of_bonding": 3, "is_polar": true, "nearest_neighbours_Å": {"Cu–Br": 2.38, "Mn–Br": 2.58}, "neighbours": {"Cu1": "6 Br (2 at 2.41, 2 at 2.66 and 2 at 2.70 Å) [CuBr₆ octahedron, uneven bonds, angles 86 to 93°]", "Cu2": "6 Br (2 at 2.38, 2 at 2.71 and 2 at 2.74 Å, the nearest two 178° apart) [CuBr₆ octahedron, uneven bonds, angles 86 to 93°]", "Mn1 and Mn2": "6 Br at 2.58 to 2.73 Å [MnBr₆ octahedron, angles 84 to 94°]", "Br1 and Br4": "2 Cu (1 at 2.38 to 2.41 and 1 at 2.70 to 2.74 Å) and 1 Mn at 2.72 to 2.73 Å", "Br2 and Br3": "2 Mn at 2.58 to 2.71 Å and 1 Cu at 2.66 to 2.71 Å"}, "shortest_distances_of_other_pairs_Å": {"Cu–Mn": 3.73, "Cu–Cu": 3.75, "Mn–Mn": 3.75}, "lowest_mixture_of_other_formulas": [{"formula": "CuBr2", "space_group": "C2/m", "share_of_atoms": 0.5, "formation_energy_eV_per_atom": -0.422, "structure_is_from": "the Materials Project"}, {"formula": "MnBr2", "space_group": "P-3m1", "share_of_atoms": 0.5, "formation_energy_eV_per_atom": -1.259, "structure_is_from": "the Materials Project"}], "energy_above_that_mixture_meV_per_atom": 52}, "notes_on_the_results": {"notes": ["The states at the Fermi level are averaged over about 0.1 eV. Its bands overlap so little that this average may be what gives it most of them, so they and the Sommerfeld coefficient are only rough.", "The crystal's relaxation began in space group P222 with 12 atoms in the primitive cell, and didn't keep that symmetry.", "Through its 6 Br, Cu1 shares edges with 2 Cu and 4 Mn. Through its 6 Br, Cu2 shares edges with 2 Cu and 2 Mn, and corners with 4 Mn. Through its 6 Br, Mn1 shares edges with 4 Cu and 2 Mn. Through its 6 Br, Mn2 shares edges with 2 Cu and 2 Mn, and corners with 4 Cu.", "The magnetic order is undecided, since an order that lay near or below parallel spins in rougher runs has no final run on this structure.", "Occupations of the d shells' natural orbitals, out of 1 for each spin, with U = 1.7 eV on Mn: Mn2, majority 1.00 × 3, 0.98, 0.97 and minority 0.13, 0.10, 0.03 × 3; Mn1, majority 1.00 × 4, 0.99 and minority 0.12, 0.09, 0.03, 0.02 × 2.", "The electrons with a U may settle in several states, and this is the lowest that a search found in this cell.", "It has no gap, as the valence and conduction bands overlap, by at least 0.08 eV.", "The crystal comes out as a metal with its U, which suits insulators: a U favours moments, and an order of charges or orbitals that would open a gap can be missed."]}, "run_times": {"relaxation_and_ground_state": ["The learned potential PET-OMat, first guess at the structure, which DFT may not use (12 atoms): 6 s on 4 vCPUs (AMD EPYC).", "r²SCAN+U+rVV10 single point, 7 runs (spin-polarised): from 31 s (12 atoms, 64 k-points, light settings) to 43 s (12 atoms, 24 k-points) on 4 vCPUs (Intel Xeon), summing to 4.5 min.", "r²SCAN+U+rVV10 single point, 83 runs (spin-polarised): from 8 s (12 atoms, 96 k-points, light settings) to 2.4 min (24 atoms, 150 k-points) on 16 vCPUs, summing to 47 min.", "r²SCAN+U+rVV10 search for the lowest filling of the orbitals, 3 runs (spin-polarised, light settings): from 50 s to 2.4 min (both of those: 12 atoms, 8 k-points) on 4 vCPUs (Intel Xeon), summing to 5.2 min.", "r²SCAN+U+rVV10 relaxation, 10 runs (spin-polarised): from 22 s (12 atoms, 120 k-points, 2 steps) to 2.9 min (24 atoms, 60 k-points, 13 steps) on 16 vCPUs, summing to 11 min.", "r²SCAN+U+rVV10 single point, 5 runs (spin-polarised, light settings): from 30 s (12 atoms, 64 k-points) to 85 s (24 atoms, 54 k-points) on 16 vCPUs, summing to 4.9 min.", "r²SCAN+U+rVV10 single point with band energies, 3 runs (12 atoms, 300 k-points, spin-polarised): from 24 s (bands at 26 k-points) to 62 s (bands at 240 k-points) on 16 vCPUs, summing to 2.3 min.", "Together these used 18 vCPU-hours."]}}